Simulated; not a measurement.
{"formula": "LaYPt2Si2", "space_group": "P-3m1", "property": "Bader charges", "method": {"name": "r²SCAN, with Bader's analysis of the density", "program": "our DFT code", "known_error": "In our tests on over 100 crystals, our DFT code's and VASP's mean charges of an element differed by 0.01 e in the median, and by about 0.3 e at most, in perchlorates, where our DFT code's match a calculation with all the electrons."}, "notes": ["A Bader charge is not an oxidation state: in a salt it's usually smaller, and in an alloy it also counts how the atoms share the space.", "Our own script averages the atoms' charges, and gives any maximum of the density on a bond between two like atoms of a non-metal or metalloid to those atoms.", "Electrons between the atoms, as in an electride, count as an atom's unless the density has a maximum there.", "The values leave out spin–orbit coupling."], "structure": {"cell": {"a": 4.165, "c": 8.456}, "sites": [["La", "1a", 0, 0, 0], ["Y", "1b", 0, 0, 0.5], ["Pt", "2d", "1/3", "2/3", 0.2658], ["Si", "2d", "1/3", "2/3", 0.7387]], "relaxed_in": "r²SCAN", "starting_structure": "a calculated one from the Alexandria database"}, "values": {"mean_charges_e": {"La": 1.63, "Y": 1.86, "Pt": -1.95, "Si": 0.2}, "mean_basin_volumes_Å3": {"La": 21.7, "Y": 14.9, "Pt": 27.9, "Si": 17.4}}, "ground_state": {"method": "r²SCAN", "program": "our DFT code", "energy_above_hull_meV_per_atom": 32, "magnetic_order": "none"}, "run_times": {"this_property": ["Our DFT code, r²SCAN single point with Bader charges (6 atoms, 882 k-points): 18 s on 4 vCPUs (AMD EPYC)."]}}